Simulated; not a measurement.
{"formula": "Cr3V(PO4)6", "space_group": "P1", "property": "band gap and magnetic moments under pressure", "method": {"name": "r²SCAN+U (U = 1 eV on Cr and 1 eV on V), from cells of slightly less and more volume with the shape and atoms relaxed, at 0 K", "program": "dft", "known_error": "In our tests of r²SCAN on nine mostly stiff crystals without moments, the gap's dE/d ln V was on average 1.0 eV from the measured one and its dE/dP 7 meV per GPa, though a soft crystal's error per GPa can be many times that, and those tests say nothing of a magnet's slopes."}, "notes": ["The remaining notes are on the crystal's structure and ground state.", "r²SCAN+U can choose the wrong magnetic order, or give one to a crystal that really has none.", "With a U, an order of the d orbitals can distort a crystal far more than it really does."], "caution": "The crystal's structure or ground state is in some doubt; see the notes after the results.", "values": {"gap_slope_with_pressure_meV_per_GPa": 24.8, "gap_slope_with_log_volume_eV": -1.54, "least_direct_gap_slope_with_log_volume_eV": -1.52, "log_moment_slope_with_log_volume": 0.91, "hydrostatic_bulk_modulus_GPa": 62.4}, "structure": {"cell": {"a": 8.207, "b": 8.228, "c": 8.561, "alpha": 61.3, "beta": 89.78, "gamma": 60.1}, "sites": [["Cr", "1a", 0, 0, 0], ["Cr", "1a", 0.2204, 0.5629, 0.6509], ["Cr", "1a", 0.717, 0.5733, 0.1379], ["V", "1a", 0.4931, 0.0106, 0.4843], ["P", "1a", 0.1074, 0.5078, 0.3139], ["P", "1a", 0.328, 0.7803, 0.8225], ["P", "1a", 0.3857, 0.7873, 0.3171], ["P", "1a", 0.6048, 0.0683, 0.8219], ["P", "1a", 0.8279, 0.0641, 0.3177], ["P", "1a", 0.8888, 0.5069, 0.8222], ["O", "1a", 0.09, 0.4586, 0.7913], ["O", "1a", 0.1205, 0.6832, 0.1479], ["O", "1a", 0.1675, 0.483, 0.4955], ["O", "1a", 0.1765, 0.9514, 0.8623], ["O", "1a", 0.1881, 0.9675, 0.1628], ["O", "1a", 0.2576, 0.6475, 0.8074], ["O", "1a", 0.2588, 0.2816, 0.3364], ["O", "1a", 0.3527, 0.9137, 0.6347], ["O", "1a", 0.3547, 0.6605, 0.5054], ["O", "1a", 0.4541, 0.287, 0.8086], ["O", "1a", 0.4604, 0.9155, 0.3409], ["O", "1a", 0.5279, 0.6113, 0.9755], ["O", "1a", 0.5399, 0.6128, 0.2867], ["O", "1a", 0.5439, 0.0897, 0.6403], ["O", "1a", 0.5941, 0.8868, 0.9871], ["O", "1a", 0.6234, 0.1157, 0.34], ["O", "1a", 0.7262, 0.7222, 0.6412], ["O", "1a", 0.8069, 0.0298, 0.8454], ["O", "1a", 0.8366, 0.2613, 0.2746], ["O", "1a", 0.8431, 0.024, 0.1593], ["O", "1a", 0.875, 0.3159, 0.8546], ["O", "1a", 0.8851, 0.5372, 0.9836], ["O", "1a", 0.9021, 0.5493, 0.2887], ["O", "1a", 0.9845, 0.8568, 0.5025]], "relaxed_in": "r²SCAN+U (U = 1 eV on Cr and 1 eV on V)", "starting_structure": "a calculated one from the Materials Project"}, "ground_state": {"method": "r²SCAN+U", "program": "dft", "energy_above_hull_meV_per_atom": 61, "band_gap_eV": 0.17, "magnetic_order": "ferromagnetic"}, "notes_on_the_results": {"notes": ["With 1% less and more volume (steps of 0.01 in ln V), and the shape and atoms relaxed, in the same magnetic order, the pressure changes by +0.64 and −0.61 GPa, which is a bulk modulus of 62.4 GPa. Each 1% of volume changes a by 0.32%, b by 0.31% and c by 0.37%, and the angles too.", "The r²SCAN+U gap changes by +14 meV when squeezed and by −17 meV when stretched, so dE/d ln V is −1.54 eV and dE/dP is 24.8 meV per GPa.", "The least direct gap changes by +14 meV when squeezed and by −16 meV when stretched, so its dE/d ln V is −1.52 eV and its dE/dP is 24.4 meV per GPa.", "The integral of the spin density's size, which is 0.22 μB per atom, changes by −0.87% when squeezed and by +0.96% when stretched, so d ln m/d ln V is 0.91. The net moment doesn't change.", "The remaining notes are on the crystal's structure and ground state.", "The crystal's relaxation began in space group R3 with 34 atoms in the primitive cell, and didn't keep that symmetry.", "In our tests on oxides of tetravalent or pentavalent Cr, so narrow a gap in r²SCAN with a U was typically a quarter of HSE06's. So it may be several times too narrow, though the only one that we could set against measurement was too wide."]}, "run_times": {"this_property": ["r²SCAN+U relaxation in a fixed cell, 9 runs (34 atoms, 120 k-points, spin-polarised): from 1.7 min (1 step) to 12 min (9 steps) on 16 vCPUs (AMD EPYC), summing to 70 min.", "r²SCAN+U single point with band energies, 3 runs (34 atoms, 120 k-points, bands at 234 k-points, spin-polarised): 3.3 to 3.7 min each on 16 vCPUs (AMD EPYC), summing to 10 min.", "Together these used 21 vCPU-hours."]}}